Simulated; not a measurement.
{"formula": "LaCo5P3", "space_group": "Cmcm", "property": "surface energy and work function", "of": {"face": "(0 0 1)", "terminations": ["Co, with Co at 0.91 Å and P at 1.28 Å beneath it as cut", "LaP, with Co at 1.16 Å beneath it as cut"]}, "method": {"name": "r²SCAN on a slab", "program": "dft", "known_error": "In our r²SCAN tests on four faces of Fe and Ni, work functions were 0.25 to 1.0 eV too low, and Fe's mean surface energy matched measurement; other magnets' are untested."}, "notes": ["The slab was started in the crystal's magnetic order, and no other was tried at the face.", "The surface stress is rough: in our test on one face of a metal, it went from 0.8 to 1.9 N/m with the mesh and the thickness.", "The moments are sizes, for each element's outermost atoms, however deep those lie. Each is within a sphere whose radius is about 0.4 of its atom's shortest bond, so a change in that bond at the face changes the value by that alone.", "The cut breaks 24.0 La–Co (3.18 to 3.40 Å), 14.4 Co–P (2.26 to 2.28 Å), 9.6 La–P (3.08 Å) and 4.8 Co–Co (2.31 Å) bonds per nm², for the two new faces together.", "The slab's two sides differ, so its energy and stress are their means, and any pair of numbers is in the order of the terminations.", "The slab is bare and stoichiometric. A learned potential (PET-OMat) chose its cut and starting positions, from which r²SCAN relaxed it, with its middle held. A reconstruction may have been missed, and no other thickness was tried.", "The remaining notes are on the crystal's structure and ground state.", "r²SCAN can give a metal moments that are too large, or that the real one lacks, and can choose the wrong order."], "caution": "Some of these results are doubtful; see the notes after them.", "values": {"mean_surface_energy_J_per_m2": 1.79, "work_function_eV": [3.88, 2.74], "mean_tensile_surface_stress_averaged_over_directions_N_per_m": 0.1, "outer_atoms_move_out_from_slab_middle_A": [{"Co": -0.09}, {"La": -0.22, "P": -0.12}], "moment_within_spheres_of_topmost_atoms_μB": [{"Co": 1.78}, {"Co": 0.03}], "their_moment_within_spheres_in_the_crystal_μB": [{"Co": 0.92}, {"Co": 0.92}]}, "structure": {"cell": {"a": 3.623, "b": 11.489, "c": 11.32}, "sites": [["La", "4c", 0, 0.1638, 0.25], ["Co", "4a", 0, 0, 0], ["Co", "8f", 0, 0.1968, 0.5671], ["Co", "8f", 0, 0.45, 0.1479], ["P", "4c", 0, 0.8826, 0.25], ["P", "8f", 0, 0.3817, 0.535]], "relaxed_in": "r²SCAN", "starting_structure": "a calculated one from the Materials Project", "slab": {"atoms": 18, "thickness_A": 11.3, "surface_cell": {"a": 3.62, "b": 6.02, "gamma": 72.5}}}, "ground_state": {"method": "r²SCAN", "program": "dft", "energy_above_hull_meV_per_atom": 0, "magnetic_order": "ferromagnetic"}, "notes_on_the_results": {"notes": ["Those differ slightly, which adds to the error of any difference between the runs, and can by itself fail a check.", "Another cut of this face, which the learned potential puts about as low or lower, wasn't calculated to the end or failed a check.", "The remaining notes are on the crystal's structure and ground state.", "Learned potentials relaxed some other structures of this formula and put them higher, and DFT didn't calculate them, so one may still be lower."]}, "run_times": {"this_property": ["The learned potential PET-OMat, first guess at the structure, which DFT may not use (18 atoms): 8 s on 4 vCPUs (Intel Xeon).", "The learned potential PET-OMat, screening and relaxations of candidate slabs, 5 runs: from 8 s (at most 96 atoms) to 3.6 min (at most 96 atoms, 12 faces) on 16 vCPUs, summing to 6.5 min.", "r²SCAN relaxation in a fixed cell, 3 runs (spin-polarised, cell with vacuum): from 80 s (18 atoms, 60 k-points, 6 steps) to 14 min (108 atoms, 16 k-points, 13 steps) on 16 vCPUs (AMD EPYC), summing to 24 min.", "r²SCAN single point, 6 runs (spin-polarised): from 84 s (18 atoms, 135 k-points, cell with vacuum) to 4.5 min (72 atoms, 35 k-points, cell with vacuum) on 16 vCPUs (AMD EPYC), summing to 20 min.", "r²SCAN single point (18 atoms, 875 k-points, spin-polarised): 54 s on 16 vCPUs (AMD EPYC).", "r²SCAN single point (36 atoms, 432 k-points, spin-polarised): 10 s on one H100 GPU.", "r²SCAN relaxation in a fixed cell (36 atoms, 30 k-points, spin-polarised, cell with vacuum, 14 steps): 1.9 h on 16 vCPUs (AMD EPYC).", "Together these used 44 vCPU-hours and 10 s of an H100.", "These runs were for 4 cuts of its faces together."]}}